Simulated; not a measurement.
{"series": "Permittivity and gap: perovskite SrMO₃, as a (001) film at 0% biaxial strain", "what_changes": "M", "about": "These values are gathered from the members' own records, and the series may have further members that aren't given here. A pair of members is compared in the methods that have both. The methods disagree on it if two put it in opposite orders, each by more than any stated margin, and it's otherwise too close to tell if one is within that margin. Signs are counted likewise. A percentage is null where the mean size is within the margin. Agreement between methods doesn't show that they're right.", "quantities": [{"quantity": "1000 over the static permittivity normal to the film", "methods_and_checks": [{"for": ["Hf", "Sn", "Zr"], "about": "DFT in VASP at 0 K, in small ordered cells, from structures that the learned potential PET-MAD proposed. Each functional has its own relaxations. A ferroelectric cell's permittivity is that of one frozen domain. So a dopant or strain that makes it more polar can lower it here, and yet raise it at room temperature, by bringing the Curie point nearer. No such permittivity has a check against measurements. Of the checks against measurements that bear on such cells, r²SCAN+rVV10 passed 2 and missed 1, as the members' records say."}, {"for": ["Ti"], "about": "DFT in VASP at 0 K, in small ordered cells, from structures that the learned potential PET-MAD proposed. Each functional has its own relaxations. A ferroelectric cell's permittivity is that of one frozen domain. So a dopant or strain that makes it more polar can lower it here, and yet raise it at room temperature, by bringing the Curie point nearer. No such permittivity has a check against measurements. Of the checks against measurements that bear on such cells, r²SCAN+rVV10 passed 2 and missed 3, as the members' records say. Undoped SrTiO₃ is slightly ferroelectric here in r²SCAN+rVV10 and PBEsol, but not in the LDA, so a change that undoes this can raise its permittivity. The real crystal isn't polar even when cold, because of its ions' quantum motion, which is left out here."}], "members": [{"member": "Hf", "r²SCAN+rVV10": 36.8, "PBEsol": 34.1, "LDA": 36.7}, {"member": "Sn", "r²SCAN+rVV10": 62.9, "PBEsol": 60.0, "LDA": 63.8}, {"member": "Ti", "note": "By formal charges, its ions' shifts give a polarisation in µC/cm² of 9.3 in r²SCAN+rVV10, 13.9 in PBEsol and 2.3 in the LDA. Its own record lists a doubt.", "PBEsol": 3.6, "LDA": 1.7}, {"member": "Zr", "r²SCAN+rVV10": 29.8, "PBEsol": 27.9, "LDA": 31.3}]}, {"quantity": "1000 over the mean static permittivity", "methods_and_checks": [{"for": ["Hf", "Sn", "Zr"], "about": "DFT in VASP at 0 K, in small ordered cells, from structures that the learned potential PET-MAD proposed. Each functional has its own relaxations. A ferroelectric cell's permittivity is that of one frozen domain. So a dopant or strain that makes it more polar can lower it here, and yet raise it at room temperature, by bringing the Curie point nearer. No such permittivity has a check against measurements. Of the checks against measurements that bear on such cells, r²SCAN+rVV10 passed 2 and missed 1, as the members' records say."}, {"for": ["Ti"], "about": "DFT in VASP at 0 K, in small ordered cells, from structures that the learned potential PET-MAD proposed. Each functional has its own relaxations. A ferroelectric cell's permittivity is that of one frozen domain. So a dopant or strain that makes it more polar can lower it here, and yet raise it at room temperature, by bringing the Curie point nearer. No such permittivity has a check against measurements. Of the checks against measurements that bear on such cells, r²SCAN+rVV10 passed 2 and missed 3, as the members' records say. Undoped SrTiO₃ is slightly ferroelectric here in r²SCAN+rVV10 and PBEsol, but not in the LDA, so a change that undoes this can raise its permittivity. The real crystal isn't polar even when cold, because of its ions' quantum motion, which is left out here."}], "members": [{"member": "Hf", "r²SCAN+rVV10": 36.2, "PBEsol": 33.2, "LDA": 35.5}, {"member": "Sn", "r²SCAN+rVV10": 62.3, "PBEsol": 58.2, "LDA": 62.1}, {"member": "Ti", "note": "By formal charges, its ions' shifts give a polarisation in µC/cm² of 9.3 in r²SCAN+rVV10, 13.9 in PBEsol and 2.3 in the LDA. Its own record lists a doubt.", "r²SCAN+rVV10": 2.1, "PBEsol": 4.0, "LDA": 0.5}, {"member": "Zr", "r²SCAN+rVV10": 28.9, "PBEsol": 26.7, "LDA": 29.9}], "agreement": {"margin": 0.6, "all methods": {"on_each_member's_sign": {"agree": 3, "disagree": 0, "too_close_to_tell": 1}, "on_each_pair's_order": {"agree": 6, "disagree": 0}}, "PBEsol against r²SCAN+rVV10": {"on_each_member's_sign": {"agree": 4, "disagree": 0}, "on_each_pair's_order": {"agree": 6, "disagree": 0}, "mean_difference": -1.85, "mean_absolute_difference_as_percent_of_the_mean_size": 8.6, "mean_absolute_difference_in_changes_between_members_as_percent_of_their_mean_size": 10.0}, "LDA against r²SCAN+rVV10": {"on_each_member's_sign": {"agree": 3, "disagree": 0, "too_close_to_tell": 1}, "on_each_pair's_order": {"agree": 6, "disagree": 0}, "mean_difference": -0.375, "mean_absolute_difference_as_percent_of_the_mean_size": 2.7, "mean_absolute_difference_in_changes_between_members_as_percent_of_their_mean_size": 4.4}}}, {"quantity": "the permittivity between fields of ±1 MV/cm normal to the film", "methods_and_checks": [{"for": ["Hf", "Sn", "Zr"], "about": "DFT in VASP at 0 K, in small ordered cells, from structures that the learned potential PET-MAD proposed. Each functional has its own relaxations. For such cells it has no check against measurements."}, {"for": ["Ti"], "about": "DFT in VASP at 0 K, in small ordered cells, from structures that the learned potential PET-MAD proposed. Each functional has its own relaxations. Of the checks against measurements that bear on such cells, r²SCAN+rVV10 passed none and missed 1, as the members' records say."}], "members": [{"member": "Hf", "r²SCAN+rVV10": 27.3, "PBEsol": 29.3, "LDA": 27.3}, {"member": "Sn", "r²SCAN+rVV10": 15.8, "PBEsol": 16.6, "LDA": 15.6}, {"member": "Ti", "note": "The field switches it in r²SCAN+rVV10 and PBEsol. Its own record lists a doubt.", "r²SCAN+rVV10": 247.0, "PBEsol": 258.0, "LDA": 247.0}, {"member": "Zr", "r²SCAN+rVV10": 33.7, "PBEsol": 36.0, "LDA": 32.0}], "agreement": {"margin": 7.4, "all methods": {"on_each_member's_sign": {"agree": 4, "disagree": 0}, "on_each_pair's_order": {"agree": 5, "disagree": 0, "too_close_to_tell": 1}}, "PBEsol against r²SCAN+rVV10": {"on_each_member's_sign": {"agree": 4, "disagree": 0}, "on_each_pair's_order": {"agree": 5, "disagree": 0, "too_close_to_tell": 1}, "mean_difference": 4.02, "mean_absolute_difference_as_percent_of_the_mean_size": 5.0, "mean_absolute_difference_in_changes_between_members_as_percent_of_their_mean_size": 4.4}, "LDA against r²SCAN+rVV10": {"on_each_member's_sign": {"agree": 4, "disagree": 0}, "on_each_pair's_order": {"agree": 5, "disagree": 0, "too_close_to_tell": 1}, "mean_difference": -0.475, "mean_absolute_difference_as_percent_of_the_mean_size": 0.6, "mean_absolute_difference_in_changes_between_members_as_percent_of_their_mean_size": 0.8}}}, {"quantity": "the gap, in eV", "methods_and_checks": ["DFT in VASP at 0 K, in small ordered cells, from structures that the learned potential PET-MAD proposed. Each functional has its own relaxations, but for the hybrids and any G₀W₀, which are on the r²SCAN+rVV10 structures. Of the checks against measurements that bear on such cells, HSE06 passed 1 and missed none, as the members' records say."], "members": [{"member": "Hf", "r²SCAN+rVV10": 4.77, "PBEsol": 4.18, "LDA": 4.13, "HSE06": 5.85, "dielectric-dependent hybrid": 6.38}, {"member": "Sn", "r²SCAN+rVV10": 2.67, "PBEsol": 2.0, "LDA": 2.26, "HSE06": 3.63, "dielectric-dependent hybrid": 4.14}, {"member": "Ti", "note": "Its own record lists a doubt.", "r²SCAN+rVV10": 2.4, "PBEsol": 2.12, "LDA": 1.96, "HSE06": 3.51, "dielectric-dependent hybrid": 3.44}, {"member": "Zr", "r²SCAN+rVV10": 4.29, "PBEsol": 3.76, "LDA": 3.8, "HSE06": 5.35, "dielectric-dependent hybrid": 5.77}], "agreement": {"margin": 0.02, "all methods": {"on_each_member's_sign": {"agree": 4, "disagree": 0}, "on_each_pair's_order": {"agree": 5, "disagree": 1}}, "PBEsol against r²SCAN+rVV10": {"on_each_member's_sign": {"agree": 4, "disagree": 0}, "on_each_pair's_order": {"agree": 5, "disagree": 1}, "mean_difference": -0.517, "mean_absolute_difference_as_percent_of_the_mean_size": 14.6, "mean_absolute_difference_in_changes_between_members_as_percent_of_their_mean_size": 14.1}, "LDA against r²SCAN+rVV10": {"on_each_member's_sign": {"agree": 4, "disagree": 0}, "on_each_pair's_order": {"agree": 6, "disagree": 0}, "mean_difference": -0.495, "mean_absolute_difference_as_percent_of_the_mean_size": 14.0, "mean_absolute_difference_in_changes_between_members_as_percent_of_their_mean_size": 8.5}, "HSE06 against r²SCAN+rVV10": {"on_each_member's_sign": {"agree": 4, "disagree": 0}, "on_each_pair's_order": {"agree": 6, "disagree": 0}, "mean_difference": 1.05, "mean_absolute_difference_as_percent_of_the_mean_size": 29.8, "mean_absolute_difference_in_changes_between_members_as_percent_of_their_mean_size": 5.4}, "dielectric-dependent hybrid against r²SCAN+rVV10": {"on_each_member's_sign": {"agree": 4, "disagree": 0}, "on_each_pair's_order": {"agree": 6, "disagree": 0}, "mean_difference": 1.4, "mean_absolute_difference_as_percent_of_the_mean_size": 39.6, "mean_absolute_difference_in_changes_between_members_as_percent_of_their_mean_size": 19.7}}}]}